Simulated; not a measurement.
{"formula": "UAsTe", "space_group": "P4/nmm", "property": "plasma frequency and Fermi velocity", "method": {"name": "r²SCAN+rVV10", "program": "The DFT code and BoltzTraP2 26.3.1", "known_error": "In our tests on 28 metals, its plasma frequencies missed the measured ones by 13% in the median and were mostly too high, most of all in the magnets Fe and FeSn, at 1.7 and 2.6 times the measured."}, "notes": ["BoltzTraP2 interpolated the bands from 798 irreducible k-points. The sums over the Fermi surface are at 300 K, without spin–orbit coupling. The plasma frequency is Drude's, unscreened. All electrons are taken to have one mean free path λ, which isn't calculated. Correlations that make electrons heavier are left out.", "In reality an actinide's 5f bands are much changed by spin–orbit coupling and by correlation, which are left out, so these figures are only a rough guide wherever those bands reach the Fermi level.", "These are the figures of the magnetic order that is given, and can change much with that order.", "The remaining notes are on the crystal's structure and ground state.", "A real form can lie above another if it is made at high pressure or temperature. DFT can also misrank two forms, as r²SCAN puts rutile above anatase, and hcp Co above bcc.", "A partly filled 5f shell has several states in r²SCAN, and a calculation can end in one that is up to 0.1 eV per atom above the lowest, with another gap and another ranking of the magnetic orders. In our tests, r²SCAN's volumes for metals with moments on uranium ran from 4% too small to 7% too large.", "DFT can miss strong correlation in the 5f bands of uranium, so the real states at the Fermi level may be quite different.", "r²SCAN+rVV10 can give a metal moments that are too large, or that the real one lacks, and can choose the wrong order."], "caution": "The crystal's structure or ground state is in some doubt; see the notes after the results.", "structure": {"origin_choice": 2, "cell": {"a": 4.129, "c": 9.07}, "sites": [["U", "2c", 0.25, 0.25, 0.2474], ["As", "2a", 0.75, 0.25, 0], ["Te", "2c", 0.25, 0.25, 0.6263]], "relaxed_in": "r²SCAN+rVV10", "starting_structure": "a measured one from the Crystallography Open Database"}, "values": {"plasma_frequency_eV": 3.55, "rms_fermi_velocity_1e5_m_per_s": 4.3, "resistivity_times_mean_free_path_1e-16_ohm_m2": 29.4, "lowest_plasma_frequency_eV": 0.65, "highest_plasma_frequency_eV": 4.32, "resistivity_times_mean_free_path_along_best_axis_1e-16_ohm_m2": 20.6, "resistivity_times_mean_free_path_along_worst_axis_1e-16_ohm_m2": 195, "spin_polarisation_of_current_percent": -82}, "ground_state": {"method": "r²SCAN+rVV10", "program": "dft", "energy_above_hull_meV_per_atom": 9, "magnetic_order": "ferromagnetic", "kind_of_order_is_decided_in_this_method": false}, "notes_on_the_results": {"notes": ["The plasma frequency is 4.32 eV in the ab plane and 0.65 along c, with a root mean square of 3.55.", "The resistivity times λ is 20.6 × 10⁻¹⁶ Ω m² in the ab plane and 195 along c, with a harmonic mean of 29.4.", "The mean plasma frequency is 1.08 eV for the majority spin and 3.38 eV for the minority spin, which add in squares. In these sums the two spins have 0.59 and 0.08 states per eV and atom, with root-mean-square velocities of 1.39 and 12.0 × 10⁵ m/s. With one relaxation time, the current's spin polarisation is 82%, in favour of the minority spin.", "The remaining notes are on the crystal's structure and ground state.", "The crystal lies 9 meV per atom above another structure of this formula, a measured one (COD 9008359) in space group I4/mmm.", "The ground state's moments on uranium are the spins alone, without the orbital moments that spin–orbit coupling brings. The real moments on uranium, and their order, may be quite different, and in many such metals they vanish.", "The magnetic order is undecided, since the lowest states are too close to rank with confidence."]}, "run_times": {"this_property": ["r²SCAN+rVV10 single point with band energies, 7 runs (6 atoms, 576 k-points, spin-polarised): from 25 s (bands at 60 k-points) to 65 s (bands at 798 k-points) on 16 vCPUs (AMD EPYC), summing to 5.0 min.", "BoltzTraP2, band interpolation and Boltzmann transport, 4 runs (6 atoms, 12 bands): from 21 s (312 irreducible k-points) to 27 s (126 irreducible k-points) on 4 vCPUs (Intel Xeon), summing to 98 s.", "Together these used 87 vCPU-minutes."]}}